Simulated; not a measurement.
{"formula": "LaScRuO6", "space_group": "P312", "property": "magnetic moments under pressure", "method": {"name": "r²SCAN, from cells of slightly less and more volume with the shape and atoms relaxed, at 0 K", "program": "dft", "known_error": "In our tests of r²SCAN on three strongly magnetic metals, the net moment's fall with pressure was within 12% of the measured one in two of them, but three times too small in YFe₂, and in 29 crystals whose d ln m/d ln V was 1 or more, another meta-GGA found no magnetic order in half, and typically differed by a factor of two in the rest."}, "notes": ["The remaining notes are on the crystal's structure and ground state.", "Without a U, r²SCAN can turn an insulating oxide or halide with moments into a metal.", "r²SCAN can give a metal moments that are too large, or that the real one lacks, and can choose the wrong order."], "caution": "The crystal's structure or ground state is in some doubt; see the notes after the results.", "structure": {"cell": {"a": 5.275, "c": 5.131}, "sites": [["La", "1a", 0, 0, 0], ["Sc", "1d", "1/3", "2/3", 0.5], ["Ru", "1f", "2/3", "1/3", 0.5], ["O", "6l", 0.3784, 0.0246, 0.7118]], "relaxed_in": "r²SCAN", "starting_structure": "a calculated one from the Alexandria database"}, "values": {"log_moment_slope_with_log_volume": 0.07, "hydrostatic_bulk_modulus_GPa": 131}, "ground_state": {"method": "r²SCAN", "program": "dft", "energy_above_hull_meV_per_atom": 78, "magnetic_order": "ferromagnetic"}, "notes_on_the_results": {"notes": ["With 2% less and more volume (steps of 0.02 in ln V), and the shape and atoms relaxed, in the same magnetic order, the pressure changes by +2.71 and −2.52 GPa, which is a bulk modulus of 131 GPa. Each 1% of volume changes a by 0.20% and c by 0.59%.", "The integral of the spin density's size, which is 0.23 μB per atom, changes by −0.13% when squeezed and by +0.13% when stretched, so d ln m/d ln V is 0.07. The net moment doesn't change.", "The remaining notes are on the crystal's structure and ground state.", "The Ru ions lie on a symmetry axis and, by a rough count from the net moment, may have their d level partly filled. Uniform strains that split it led to no clearly lower state, but no run started from a Jahn–Teller distortion that alternates from ion to ion. So r²SCAN could have missed a gap that needs such a distortion, or an order of the orbitals or charges.", "The ground state leaves out spin–orbit coupling, which is strong on Ru, and can change or remove the moments, and with them the order and any gap."]}, "run_times": {"this_property": ["r²SCAN relaxation in a fixed cell, 5 runs (9 atoms, 10×10×10 k-mesh, spin-polarised): from 18 s (1 step) to 36 s (4 steps) on 16 vCPUs (AMD EPYC), summing to 2.1 min."]}}